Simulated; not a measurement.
{"series": "Ni(CO)3*, on the clean faces of conductors", "what_changes": "the face", "about": "These values are gathered from the members' own records, and the series may have further members that aren't given here. A pair of members is compared in the methods that have both. The methods disagree on it if two put it in opposite orders, each by more than any stated margin, and it's otherwise too close to tell if one is within that margin. Signs are counted likewise. A percentage is null where the mean size is within the margin. Agreement between methods doesn't show that they're right.", "quantities": [{"quantity": "the energy of Ni(solid) + 3 CH4(g) + 3 H2O(g) → Ni(CO)3* + 9 H2(g), in eV", "methods_and_checks": ["Plane-wave PAW DFT. rev-vdW-DF2 made the structures and vibrations, from starts that learned potentials proposed, and r²SCAN+rVV10, optB88-vdW and RPBE are single points on those structures. optB88-vdW is close kin to rev-vdW-DF2, so their agreement shows little, and RPBE has no dispersion, so it binds large fragments too weakly. A star marks what is adsorbed. Each fragment is alone in its cell on a clean face, where a film that grows is crowded and rough. Energies are electronic, with no zero-point energy unless they say so. Against 9 binding energies of H, O and small molecules on Ru, Rh and Ir, derived from measurements, the mean absolute error was 0.33 eV (29% of the mean size) in rev-vdW-DF2, 0.49 (43%) in r²SCAN+rVV10, 0.33 (29%) in optB88-vdW and 0.29 (25%) in RPBE. In rev-vdW-DF2, all of them were too strong. RPBE's error is mostly that of NH₃ and two alkanes, which it binds too weakly or not at all. In rev-vdW-DF2, 7 differences between them of over 0.2 eV (0.61 on average) were 25% off, and 100% had the right sign. So rev-vdW-DF2 missed our pass mark (0.2 eV and 25%, with differences under 50% off and 85% right in sign). Trends between faces are barely tested. No measured case had a halogen, a precursor or a large ligand, or was on Mo or a compound. In all 26 whole reactions that were checked against tabulated enthalpies (of metal halides, carbonyls and RuO₄), all four methods put the way from the gaseous precursor to the film too far uphill, by a mean 1.6 to 1.9 eV a molecule (47% to 57% of the mean size). Their spread doesn't show this error, and how it's shared among the steps is unknown."], "members": [{"member": "Ni(111)", "note": "In DFT 5 of its 6 starts didn't stay whole, and the lowest of those became Ni(CO)2* + CO*, so this minimum may be a high and short-lived one, whose energy is no guide to how strongly the face binds it.", "rev-vdW-DF2": 3.51, "r²SCAN+rVV10": 4.08, "optB88-vdW": 3.37, "RPBE": 5.2}, {"member": "NiAl(100)", "note": "In DFT 3 of its 5 starts didn't stay whole, and the lowest of those became Ni(CO)2* + CO*, so this minimum may be a high and short-lived one, whose energy is no guide to how strongly the face binds it.", "rev-vdW-DF2": 4.06, "r²SCAN+rVV10": 4.8, "optB88-vdW": 3.74, "RPBE": 4.96}, {"member": "NiAl(110)", "rev-vdW-DF2": 4.53, "r²SCAN+rVV10": 5.15, "optB88-vdW": 4.31, "RPBE": 5.53}, {"member": "NiSi(010)", "rev-vdW-DF2": 4.28, "r²SCAN+rVV10": 4.87, "optB88-vdW": 4.04, "RPBE": 5.33}, {"member": "NiSi(111)", "note": "In DFT 1 of its 6 starts didn't stay whole, and the lowest of those became Ni(CO)2* + CO*, so this minimum may be a high and short-lived one, whose energy is no guide to how strongly the face binds it.", "rev-vdW-DF2": 4.58, "r²SCAN+rVV10": 5.21, "optB88-vdW": 4.38, "RPBE": 5.65}, {"member": "NiSi₂(111)", "rev-vdW-DF2": 5.14, "r²SCAN+rVV10": 5.91, "optB88-vdW": 4.81, "RPBE": 5.95}, {"member": "Ni₂Al₃(10-11)", "note": "It is 0.18 eV higher in rev-vdW-DF2 in the lowest pose found with no bond past the usual limit. In DFT 1 of its 6 starts didn't stay whole, and the lowest of those became Ni(CO)2* + CO*, so this minimum may be a high and short-lived one, whose energy is no guide to how strongly the face binds it.", "rev-vdW-DF2": 3.96, "r²SCAN+rVV10": 4.53, "optB88-vdW": 3.63, "RPBE": 5.05}, {"member": "δ-Ni₂Si(100)", "rev-vdW-DF2": 3.32, "r²SCAN+rVV10": 3.91, "optB88-vdW": 3.12, "RPBE": 4.37}], "agreement": {"margin": 0.05, "all methods but RPBE": {"on_each_member's_sign": {"agree": 8, "disagree": 0}, "on_each_pair's_order": {"agree": 27, "disagree": 0, "too_close_to_tell": 1}}, "all methods": {"on_each_member's_sign": {"agree": 8, "disagree": 0}, "on_each_pair's_order": {"agree": 24, "disagree": 3, "too_close_to_tell": 1}}, "r²SCAN+rVV10 against rev-vdW-DF2": {"on_each_member's_sign": {"agree": 8, "disagree": 0}, "on_each_pair's_order": {"agree": 27, "disagree": 0, "too_close_to_tell": 1}, "mean_difference": 0.635, "mean_absolute_difference_as_percent_of_the_mean_size": 15.2, "mean_absolute_difference_in_changes_between_members_as_percent_of_their_mean_size": 12.0}, "optB88-vdW against rev-vdW-DF2": {"on_each_member's_sign": {"agree": 8, "disagree": 0}, "on_each_pair's_order": {"agree": 27, "disagree": 0, "too_close_to_tell": 1}, "mean_difference": -0.247, "mean_absolute_difference_as_percent_of_the_mean_size": 5.9, "mean_absolute_difference_in_changes_between_members_as_percent_of_their_mean_size": 11.8}, "RPBE against rev-vdW-DF2": {"on_each_member's_sign": {"agree": 8, "disagree": 0}, "on_each_pair's_order": {"agree": 24, "disagree": 3, "too_close_to_tell": 1}, "mean_difference": 1.08, "mean_absolute_difference_as_percent_of_the_mean_size": 25.9, "mean_absolute_difference_in_changes_between_members_as_percent_of_their_mean_size": 36.6}}}]}